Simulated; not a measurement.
{"formula": "Ca2Ag3F8", "space_group": "C2/m", "property": "plasma frequency and Fermi velocity", "method": {"name": "r²SCAN", "program": "The DFT code and BoltzTraP2 26.3.1", "known_error": "In our tests on 28 metals, its plasma frequencies missed the measured ones by 13% in the median and were mostly too high, most of all in the magnets Fe and FeSn, at 1.7 and 2.6 times the measured."}, "notes": ["BoltzTraP2 interpolated the bands from 2404 irreducible k-points. The sums over the Fermi surface are at 300 K, without spin–orbit coupling. The plasma frequency is Drude's, unscreened. All electrons are taken to have one mean free path λ, which isn't calculated. Correlations that make electrons heavier are left out.", "These are the figures of the magnetic order that is given, and can change much with that order.", "The remaining notes are on the crystal's structure and ground state.", "Without a U, r²SCAN can turn an insulating oxide or halide with moments into a metal.", "r²SCAN can give a metal moments that are too large, or that the real one lacks, and can choose the wrong order."], "caution": "The crystal's structure or ground state is in some doubt; see the notes after the results.", "structure": {"cell": {"a": 11.697, "b": 8.147, "c": 3.794, "beta": 97.08}, "sites": [["Ag", "2a", 0, 0, 0], ["Ag", "4h", 0, 0.2682, 0.5], ["Ca", "4i", 0.2665, 0, 0.9969], ["F", "4i", 0.1444, 0, 0.4548], ["F", "4i", 0.3782, 0, 0.5459], ["F", "8j", 0.1335, 0.2474, 0.9496]], "relaxed_in": "r²SCAN", "starting_structure": "a calculated one from the Alexandria database"}, "values": {"plasma_frequency_eV": 0.56, "rms_fermi_velocity_1e5_m_per_s": 0.52, "resistivity_times_mean_free_path_1e-16_ohm_m2": 90.7, "lowest_plasma_frequency_eV": 0.47, "highest_plasma_frequency_eV": 0.68, "resistivity_times_mean_free_path_along_best_axis_1e-16_ohm_m2": 69.5, "resistivity_times_mean_free_path_along_worst_axis_1e-16_ohm_m2": 130, "spin_polarisation_of_current_percent": -100}, "ground_state": {"method": "r²SCAN", "program": "dft", "energy_above_hull_meV_per_atom": 93, "magnetic_order": "ferromagnetic", "kind_of_order_is_decided_in_this_method": false}, "notes_on_the_results": {"notes": ["The plasma frequency is 0.68 eV at 34° from the normal to the ab plane, 0.52 along b and 0.47 at 17° from [10−1], with a root mean square of 0.56.", "The resistivity times λ is 69.5 × 10⁻¹⁶ Ω m² at 28° from [101], 91.2 along b and 130 at 26° from [10−1], with a harmonic mean of 90.7.", "The mean plasma frequency is 0.00 eV for the majority spin and 0.56 eV for the minority spin, which add in squares. In these sums the two spins have 0.00 and 0.63 states per eV and atom. With one relaxation time, the current's spin polarisation is 100%, in favour of the minority spin.", "The remaining notes are on the crystal's structure and ground state.", "The magnetic order is undecided, since the lowest states are too close to rank with confidence."]}, "run_times": {"this_property": ["r²SCAN single point with band energies, 12 runs (13 atoms, 504 k-points, spin-polarised): from 25 s to 44 s (both of those: bands at 481 k-points) on 16 vCPUs (AMD EPYC), summing to 7.0 min.", "BoltzTraP2, band interpolation and Boltzmann transport, 4 runs (13 atoms, 4 bands): from 3 s (124 irreducible k-points) to 25 s (2,404 irreducible k-points) on 4 vCPUs (AMD EPYC), summing to 36 s.", "Together these used 1.9 vCPU-hours."]}}